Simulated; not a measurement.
{"formula": "BiNiO3", "space_group": "P-1", "property": "Bader charges", "method": {"name": "r²SCAN+U (U = 2.4 eV on Ni), with Bader's analysis of the density", "program": "our DFT code", "known_error": "In our tests on over 100 crystals, our DFT code's and VASP's mean charges of an element differed by 0.01 e in the median, and by about 0.3 e at most, in perchlorates, where our DFT code's match a calculation with all the electrons."}, "notes": ["Sites are numbered by element in the order of the structure's list, and are given only where an element's atoms differ by 0.05 e or more.", "A Bader charge is not an oxidation state: in a salt it's usually smaller, and in an alloy it also counts how the atoms share the space.", "Our own script averages the atoms' charges, and gives any maximum of the density on a bond between two like atoms of a non-metal or metalloid to those atoms.", "The values leave out spin–orbit coupling.", "The remaining notes are on the crystal's structure and ground state.", "The measured crystal that matches it was made under high pressure, and may be only metastable at normal pressure.", "In our tests on oxides of divalent Mn or Ni, the gap in r²SCAN with a U was mostly too narrow, by up to 1.8 eV.", "r²SCAN+U can choose the wrong magnetic order, or give one to a crystal that really has none."], "structure": {"cell": {"a": 5.403, "b": 5.666, "c": 7.735, "alpha": 87.88, "beta": 90.05, "gamma": 88.28}, "sites": [["Bi", "2i", 0.0087, 0.445, 0.2311], ["Bi", "2i", 0.4891, 0.9406, 0.2774], ["Ni", "1a", 0, 0, 0], ["Ni", "1b", 0, 0, 0.5], ["Ni", "1e", 0.5, 0.5, 0], ["Ni", "1h", 0.5, 0.5, 0.5], ["O", "2i", 0.1434, 0.965, 0.7494], ["O", "2i", 0.1658, 0.6719, 0.0306], ["O", "2i", 0.2152, 0.7302, 0.4128], ["O", "2i", 0.3169, 0.1658, 0.086], ["O", "2i", 0.3281, 0.1874, 0.4566], ["O", "2i", 0.3933, 0.422, 0.7589]], "relaxed_in": "r²SCAN+U (U = 2.4 eV on Ni)", "starting_structure": "a measured one from the Crystallography Open Database"}, "values": {"mean_charges_e": {"Bi": 2.22, "Ni": 1.32, "O": -1.18}, "charges_of_unlike_sites_e": {"Bi1": 1.98, "Bi2": 2.45, "O1": -1.16, "O2": -1.24, "O3": -1.17, "O4": -1.14, "O5": -1.19, "O6": -1.18}, "mean_basin_volumes_Å3": {"Bi": 15.1, "Ni": 8.8, "O": 11.7}}, "ground_state": {"method": "r²SCAN+U", "program": "our DFT code", "energy_above_hull_meV_per_atom": 25, "magnetic_order": "ferrimagnetic"}, "notes_on_the_results": {"notes": ["The remaining notes are on the crystal's structure and ground state.", "Its opposed Ni moments are equal, as in an antiferromagnet, and it counts as ferrimagnetic only because no symmetry relates their sites."]}, "run_times": {"this_property": ["Our DFT code, r²SCAN+U single point with Bader charges (20 atoms, 168 k-points, spin-polarised): 65 s on 16 vCPUs (AMD EPYC)."]}}